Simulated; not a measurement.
{"formula": "CoV2O6", "space_group": "P2_1/c", "property": "effective masses", "method": {"name": "r²SCAN+U without spin–orbit coupling or phonons, as the bare bands' conductivity masses, averaged over each edge's carriers at 300 K", "program": "The DFT code and BoltzTraP2 26.3.1"}, "notes": ["A carrier's mass is the harmonic mean over directions.", "The distance to the next band is the least at one k-point, among the states within 0.1 eV of the edge.", "The moments are held in their order, which a real crystal may have lost at 300 K. Another order, even of nearly the same energy, can halve or double a heavy mass.", "These masses can depend strongly on the U, and with the same U two codes differed by a quarter in one of our tests. Real carriers in such a crystal may hop as small polarons, which are left out.", "The remaining notes are on the crystal's structure and ground state.", "In our tests on oxides, the gap in r²SCAN with a U missed measured ones by 0.5 eV on average, and was about as often too wide as too narrow.", "r²SCAN+U can choose the wrong magnetic order, or give one to a crystal that really has none."], "caution": "Some of these results are doubtful; see the notes after them.", "values": {"electron_mass_mₑ": 6.7, "electron_masses_by_direction_mₑ": {"at 19° from [101]": 5.3, "along b": 5.3, "at 20° from a": 14}, "electron_density_of_states_mass_mₑ": 8.1, "effective_density_of_conduction_states_at_300_K_per_cm3": 5.8e+20, "distance_to_the_next_conduction_band_of_its_spin_eV": 0.0, "hole_mass_mₑ": 6.0, "hole_masses_by_direction_mₑ": {"at 12° from c": 4.6, "at 12° from the normal to the bc plane": 7.0, "along b": 7.2}, "hole_density_of_states_mass_mₑ": 11, "effective_density_of_valence_states_at_300_K_per_cm3": 8.7e+20, "distance_to_the_next_valence_band_of_its_spin_eV": 0.0}, "structure": {"cell": {"a": 4.639, "b": 4.624, "c": 9.756, "beta": 117.61}, "sites": [["Co", "2a", 0, 0, 0], ["V", "4e", 0.3319, 0.0746, 0.3307], ["O", "4e", 0.0093, 0.7135, 0.3172], ["O", "4e", 0.3203, 0.1959, 0.496], ["O", "4e", 0.3776, 0.7037, 0.6784]], "relaxed_in": "r²SCAN+U (U = 2.3 eV on Co and 1 eV on V)", "starting_structure": "a guess, made by putting other elements into another crystal's structure, and relaxing or resizing it with learned potentials"}, "ground_state": {"method": "r²SCAN+U", "program": "dft", "energy_above_hull_meV_per_atom": 32, "magnetic_order": "antiferromagnetic"}, "notes_on_the_results": {"notes": ["HSE06 puts a band edge in another valley, so the masses may differ from these.", "The magnetic cell is twice as large as the crystal's primitive cell. That folds the bands, so the next band can be the same one, brought from another wavevector.", "The remaining notes are on the crystal's structure and ground state.", "The crystal lies 32 meV per atom above another structure of this formula, one from the Materials Project in space group C2/m.", "Another structure of this formula, a measured one (COD 2002873) in space group P-1, lies 29 meV per atom below the crystal."], "on_the_method": {"known_error": "We have no test on magnets or on bands as narrow as its electrons' and holes', whose masses depend strongly on the functional and the U, and whose real carriers often hop as small polarons."}}, "run_times": {"this_property": ["r²SCAN+U single point with band energies, 7 runs (36 atoms, 112 k-points, spin-polarised): from 37 s (bands at 46 k-points) to 3.4 min (bands at 160 k-points) on 16 vCPUs, summing to 13 min.", "BoltzTraP2, band interpolation and Boltzmann transport (36 atoms, 34 bands, 553 irreducible k-points): 11 s on 4 vCPUs (AMD EPYC).", "Together these used 3.4 vCPU-hours."]}}